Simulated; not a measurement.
{"formula": "CaSiP2", "space_group": "I-42d", "property": "electric field gradients and quadrupole couplings", "method": {"name": "r²SCAN", "program": "dft", "known_error": "In our tests on 74 crystals, 83 quadrupole couplings of various elements lay typically 10% from the measured ones, and within 25% four times in five, though small ones can be far off."}, "notes": ["The gradients are for atoms at rest. Vzz is the tensor's principal value of largest size. A coupling is the size of eQVzz/h, for the isotope's tabulated quadrupole moment Q (Stone, IAEA, INDC(NDS)-0833, 2021).", "The remaining notes are on the crystal's structure and ground state.", "The gap in r²SCAN is typically 20 to 30% too narrow, by our tests."], "caution": "The crystal's structure or ground state is in some doubt; see the notes after the results.", "values": {"sites": {"Ca": {"Vzz_1e21_V_per_m2": 3.53, "asymmetry": 0.0, "Vzz_axis": "along c", "isotope": "43Ca", "quadrupole_coupling_size_MHz": 3.49, "highest_NQR_line_MHz": 0.747}, "Si": {"Vzz_1e21_V_per_m2": 2.52, "asymmetry": 0.0}, "P": {"Vzz_1e21_V_per_m2": 5.31, "asymmetry": 0.58}}}, "structure": {"cell": {"a": 6.594, "c": 7.969}, "sites": [["Ca", "4a", 0, 0, 0], ["Si", "4b", 0, 0, 0.5], ["P", "8d", 0.3278, 0.25, 0.125]], "relaxed_in": "r²SCAN", "starting_structure": "a calculated one from the Alexandria database"}, "ground_state": {"method": "r²SCAN", "program": "dft", "energy_above_hull_meV_per_atom": 27, "magnetic_order": "none"}, "notes_on_the_results": {"notes": ["The remaining notes are on the crystal's structure and ground state.", "Another structure of this formula, one from the Materials Project in space group P4_12_12, lies 13 meV per atom below the crystal."]}, "run_times": {"this_property": ["r²SCAN single point with electric field gradients (8 atoms, 6×6×6 k-mesh): 7 s on 4 vCPUs (AMD EPYC)."]}}